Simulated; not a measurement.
{"formula": "EuOBr", "space_group": "P4/nmm", "property": "relaxed structure and formation energy", "method": {"name": "r²SCAN+rVV10", "program": "dft", "known_error": "On layered crystals in our tests, it missed measured formation enthalpies by 0.08 eV per atom and volumes by 1.9% on average. Its competing phases and elements may have used any of our builds. Put on one zero, their energies agreed within 0.13 meV per atom in nine of ten, but about one magnetic run in fifty ended in another state."}, "notes": ["The hull is built from a list of measured and predicted phases of these elements, in the same method. Most of those were relaxed by a learned potential and then loosely by DFT, which in a few left the potential's cell as it was.", "Our list of phases has no other structure of this formula, so none was compared.", "r²SCAN can make the volume of a compound of divalent Eu 5% too small. It also binds trivalent Eu too weakly, by about 0.6 eV for each Eu atom beyond its usual error, in our test against measurement."], "caution": "Some of these results are doubtful; see the notes after them.", "values": {"formation_energy_eV_per_atom": -2.749, "energy_above_hull_meV_per_atom": 0, "cohesive_energy_eV_per_atom": 4.99, "band_gap_eV": 0.0, "states_at_fermi_level_per_eV_per_atom": 0.25, "unenhanced_sommerfeld_coefficient_mJ_per_K2_per_mol_of_atoms": 0.59, "density_g_per_cm3": 6.71, "volume_Å3_per_atom": 20.45, "magnetic_order": "ferromagnetic", "kind_of_order_is_decided_in_this_method": false, "net_moment_μB_per_formula_unit": 6.0, "dimensions_of_bonding": 2, "is_polar": false, "nearest_neighbours_Å": {"Eu–O": 2.29, "Eu–Br": 3.18}, "neighbours": {"Eu": "4 O at 2.29 Å and 4 Br at 3.18 Å [1 more Br at 3.97 Å]", "O": "4 Eu at 2.29 Å", "Br": "4 Eu at 3.18 Å"}, "shortest_distances_of_other_pairs_Å": {"Eu–Eu": 3.65}, "lowest_mixture_of_other_formulas": [{"formula": "Eu3O3Br2", "space_group": "R-3m", "share_of_atoms": 0.889, "formation_energy_eV_per_atom": -2.968, "structure_is_from": "our own calculations"}, {"formula": "Br2", "share_of_atoms": 0.111}], "energy_above_that_mixture_meV_per_atom": -111}, "measured": ["Measured at an unlisted temperature: a = 3.924 Å and c = 8.015 Å (Bärnighausen et al., Zeitschrift für anorganische und allgemeine Chemie 338, 250, 1965; COD 1542171). The relaxed volume is 0.6% smaller. In the measured cell, the relaxed fractional coordinates put every atom within 0.04 Å of its measured place.", "Measured: density 6.67 g/cm³.", "Measured: volume 20.57 Å³/atom (diffraction)."], "structure": {"origin_choice": 2, "cell": {"a": 3.898, "c": 8.072}, "sites": [["Eu", "2c", 0.25, 0.25, 0.1483], ["O", "2a", 0.75, 0.25, 0], ["Br", "2c", 0.25, 0.25, 0.656]], "relaxed_in": "r²SCAN+rVV10", "before_relaxation": {"source": "a measured one from the Crystallography Open Database", "space_group": "P4/nmm", "origin_choice": 2, "cell": {"a": 3.924, "c": 8.015}, "sites": [["Eu", "2c", 0.25, 0.25, 0.145], ["O", "2a", 0.75, 0.25, 0], ["Br", "2c", 0.25, 0.25, 0.66]]}}, "notes_on_the_results": {"notes": ["DFT reaches this structure both by itself and after a learned potential has taken the relaxation's first steps. No distortion of lower symmetry was looked for, except any that an order of spins or orbitals brings, so the crystal may be unstable against one.", "The states at the Fermi level are averaged over about 0.1 eV. Its bands overlap so little that this average may be what gives it most of them, so they and the Sommerfeld coefficient are only rough.", "Through its 4 O and 4 Br, Eu shares faces with 4 Eu, edges with 4 Eu, and corners with 4 Eu.", "The strongest bonds, judged by their lengths, form layers, and the shortest contact between those is Br–Br at 3.73 Å.", "The formation energy is relative to distorted bcc Eu (antiferromagnetic in r²SCAN+rVV10), O₂ molecules and solid Br₂.", "Its Eu has a moment of about 6 μB, which marks it as trivalent, or nearly so. The real trivalent ion has no moment in its ground state, since its orbital moment, which is left out here, cancels its spin. r²SCAN+rVV10 also puts its one empty majority-spin 4f level at or just above the Fermi level, which closes any real gap or makes it far too narrow.", "The magnetic order is undecided, since the lowest states are too close to rank with confidence.", "Any gap is under 0.05 eV, as the valence and conduction bands touch or nearly do. r²SCAN puts europium's filled 4f states too high, which often closes a gap, and then makes its magnetic order unreliable. In that functional the crystal's electrons nearly fill whole bands, so the real one may well be a semiconductor.", "r²SCAN+rVV10 can choose the wrong magnetic order in a metal."]}, "run_times": {"relaxation_and_ground_state": ["r²SCAN+rVV10 single point, 7 runs (spin-polarised): from 9 s (6 atoms, 216 k-points, light settings) to 16 s (12 atoms, 128 k-points, light settings) on 4 vCPUs (AMD EPYC), summing to 87 s.", "r²SCAN+rVV10 single point, 3 runs (spin-polarised, light settings): from 7 s (12 atoms, 108 k-points) to 12 s (24 atoms, 64 k-points) on 16 vCPUs (AMD EPYC), summing to 27 s.", "r²SCAN+rVV10 relaxation, 6 runs (spin-polarised): from 6 s (6 atoms, 294 k-points, 2 steps) to 2.1 min (24 atoms, 256 k-points, 5 steps) on 16 vCPUs (AMD EPYC), summing to 3.0 min.", "r²SCAN+rVV10 relaxation (6 atoms, 128 k-points, spin-polarised, 3 steps): 14 s on 4 vCPUs (AMD EPYC).", "r²SCAN+rVV10 single point with band energies, 4 runs (6 atoms, 1,024 k-points, spin-polarised): from 9 s (bands at 43 k-points) to 21 s (bands at 540 k-points) on 16 vCPUs (AMD EPYC), summing to 53 s.", "Together these used 76 vCPU-minutes."]}}